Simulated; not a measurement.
{"formula": "BaSrMgTaO6", "space_group": "F-43m", "property": "magnetic ordering temperature, exchange couplings and magnons", "method": {"name": "r²SCAN linear response, with a classical Monte Carlo", "program": "The DFT code and UppASD 6.0.2"}, "notes": ["These values belong to the calculated collinear order, which may well not be the real one, and another order would have others.", "The spins are turned slightly, with all the electrons free to relax, and the energy is mapped on E = −Σ J e·e over pairs of unit vectors, so a positive J favours parallel spins.", "The Curie–Weiss temperature is much rougher than an ordering temperature, and can have the wrong sign where couplings compete.", "A coupling's neighbours are the number of such pairs that an atom of its first site has, on average.", "The values leave out spin–orbit coupling.", "The remaining notes are on the crystal's structure and ground state.", "r²SCAN can give a metal moments that are too large, or that the real one lacks, and can choose the wrong order."], "caution": "Some of these results are doubtful; see the notes after them.", "values": {"curie_temperature_K": 124, "mean_field_temperature_K": 174, "curie_weiss_temperature_K": 174, "model_keeps_the_order": true, "magnon_bandwidth_meV": 866, "spin_wave_stiffness_meV_Å2": 580, "exchange_stiffness_pJ_per_m": 1.7, "mean_spins_with_what_they_induce_μB": {"O": 0.17}, "chief_couplings": [{"pair": "O–O", "distance_Å": 2.8, "neighbours": 4, "J_meV": 5.5}, {"pair": "O–O", "distance_Å": 2.93, "neighbours": 4, "J_meV": 3.44}, {"pair": "O–O", "distance_Å": 3.96, "neighbours": 1, "J_meV": 4.13}, {"pair": "O–O", "distance_Å": 4.05, "neighbours": 4, "J_meV": 1.76}, {"pair": "O–O", "distance_Å": 4.14, "neighbours": 1, "J_meV": 0.55}, {"pair": "O–O", "distance_Å": 4.96, "neighbours": 16, "J_meV": -1.0}, {"pair": "O–O", "distance_Å": 5.73, "neighbours": 8, "J_meV": 1.64}, {"pair": "O–O", "distance_Å": 5.73, "neighbours": 4, "J_meV": 0.32}]}, "structure": {"cell": {"a": 8.107}, "sites": [["Ba", "4a", 0, 0, 0], ["Sr", "4b", 0.5, 0.5, 0.5], ["Mg", "4c", 0.25, 0.25, 0.25], ["Ta", "4d", 0.75, 0.75, 0.75], ["O", "24g", 0.5056, 0.25, 0.25]], "relaxed_in": "r²SCAN", "starting_structure": "a calculated one from the Alexandria database"}, "ground_state": {"method": "r²SCAN", "program": "dft", "energy_above_hull_meV_per_atom": 89, "magnetic_order": "ferromagnetic"}, "notes_on_the_results": {"notes": ["No d or f shell in it has a moment of over 0.25 μB, so the model takes the atoms with the largest moments for its spins. Such moments needn't act as rigid spins, so its temperatures may be far off.", "An oxide or a halide without a gap is often a false metal, whose couplings can be far from the real crystal's.", "In this calculation it is a metal.", "All of one atom's couplings add up to: O +44.9 meV. The model fades them out between 12 and 24 Å, and each sum is of the faded ones, though the chief couplings are given whole.", "In the model this order is stable against every small turn, so no spiral, canting or other order lies lower.", "Moments this small change their size as they turn, which the model leaves out, so the temperatures may be wrong by a factor of two or more. Couplings that oppose this order cancel 38% of those that favour it. The Monte Carlo's figure is sensitive to errors in that share.", "The magnons are from linear spin-wave theory without anisotropy. The higher magnons would be broadened by the electrons' spin flips. The model holds these small moments at a fixed size, so its magnons may be far off.", "The response is on a k-mesh of 729 points, with a smearing of 0.1 eV.", "A metal's distant couplings converge slowly. In our test on 142 metals of up to 16 atoms, by the force theorem, a k-mesh 1.5 times as fine, with the couplings faded out by 36 Å, changed the mean-field temperature by a median 1%. It changed those stiffnesses and magnon speeds that we would give as values by a median 3%, and one in ten by over 14%, and it reversed the order's stability against small turns in 9 of the metals.", "The remaining notes are on the crystal's structure and ground state.", "The crystal's carriers and moments are those of holes in its anions' p bands. A functional without exact exchange spreads such holes too far, and so can a hybrid on the same symmetric structure. A real crystal would probably trap them, on single anions or in bonds between two, and not be a magnetic metal."]}, "run_times": {"this_property": ["r²SCAN single point (10 atoms, 5×5×5 k-mesh, spin-polarised, light settings): 10 s on 4 vCPUs (Intel Xeon).", "r²SCAN single point with exchange couplings (10 atoms, 9×9×9 k-mesh, spin-polarised): 22 min on 4 vCPUs (Intel Xeon).", "UppASD, classical Heisenberg Monte Carlo temperature scan with the model's ground state and spin waves (6 spins and 7,866 couplings per cell, supercells of some thousands of spins): 7.4 min on 4 vCPUs (AMD EPYC).", "Together these used 2.0 vCPU-hours."]}}